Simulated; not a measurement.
{"formula": "Ba5Bi3F", "space_group": "I4/mcm", "property": "infrared spectrum", "method": {"name": "r²SCAN+rVV10, from the harmonic vibrations at Γ and the Born charges, with the response to a field in r²SCAN", "program": "dft", "known_error": "In our tests of r²SCAN on 200 measured infrared and Raman lines of 41 crystals, half of the frequencies were within 1.6% and nine in ten within 7%, soft ones worst, but no intensity was compared with a measurement."}, "notes": ["By symmetry, the optical modes are 3A1g + 2B1g + 4B2g + 6Eg, seen in Raman spectra alone; 5A2u + 8Eu, seen in infrared spectra alone; and 2A1u + 3A2g + 3B1u + B2u, seen in neither.", "Only a few kinds of bond are examined in naming a mode's motion, so it may also stretch others.", "The lines are at their harmonic, transverse frequencies. Stability away from Γ wasn't calculated. Intensities are areas, averaged over directions and for a mole of the formula as it's written. A relative one has the largest as 100, and is null where symmetry forbids the line. Brackets give the direction of the field that is absorbed. Only the main shares of the kinetic energy are given.", "The remaining notes are on the crystal's structure and ground state.", "The ground state's two gaps alone don't show whether spin–orbit coupling has inverted the bands.", "Without spin–orbit coupling, the gap in r²SCAN+rVV10 of a compound of Pb, Bi or Po can be far wider than the real one, as it is in PbTe and Bi₂Te₃.", "With spin–orbit coupling a gap in r²SCAN+rVV10 is usually too narrow, unless the bands are inverted, so it needn't be nearer the real one than the gap without."], "caution": "Some of these results are doubtful; see the notes after them.", "structure": {"cell": {"a": 9.54, "c": 15.502}, "sites": [["Ba", "4c", 0, 0, 0], ["Ba", "16l", 0.152, 0.652, 0.1434], ["Bi", "4a", 0, 0, 0.25], ["Bi", "8h", 0.3482, 0.8482, 0], ["F", "4b", 0, 0.5, 0.25]], "relaxed_in": "r²SCAN+rVV10", "starting_structure": "a calculated one from the Alexandria database"}, "values": {"infrared_active_lines": 13, "strongest_line_cm-1": 209, "its_intensity_km_per_mol": 557, "total_intensity_km_per_mol": 2118, "highest_polar_longitudinal_frequency_cm-1": 249, "lines": [{"frequency_cm-1": 32, "symmetry": "A1u", "relative_intensity": null, "raman_active": false, "kinetic_energy": "Ba 100%"}, {"frequency_cm-1": 34, "symmetry": "Eg", "relative_intensity": null, "raman_active": true, "kinetic_energy": "Bi 56%, Ba 42%"}, {"frequency_cm-1": 44, "symmetry": "Eu (⊥ c)", "relative_intensity": 24, "raman_active": false, "kinetic_energy": "Bi 62%, Ba 38%"}, {"frequency_cm-1": 44, "symmetry": "B2u", "relative_intensity": null, "raman_active": false, "kinetic_energy": "Ba 100%"}, {"frequency_cm-1": 46, "symmetry": "Eg", "relative_intensity": null, "raman_active": true, "kinetic_energy": "Bi 78%, Ba 21%"}, {"frequency_cm-1": 48, "symmetry": "A2g", "relative_intensity": null, "raman_active": false, "kinetic_energy": "Ba 53%, Bi 47%"}, {"frequency_cm-1": 48, "symmetry": "B1u", "relative_intensity": null, "raman_active": false, "kinetic_energy": "Ba 60%, Bi 40%"}, {"frequency_cm-1": 50, "symmetry": "A2u (∥ c)", "relative_intensity": 0, "raman_active": false, "kinetic_energy": "Ba 65%, Bi 35%"}, {"frequency_cm-1": 50, "symmetry": "Eu (⊥ c)", "relative_intensity": 5, "raman_active": false, "kinetic_energy": "Ba 56%, Bi 44%"}, {"frequency_cm-1": 50, "symmetry": "B1g", "relative_intensity": null, "raman_active": true, "kinetic_energy": "Ba 82%, Bi 18%"}, {"frequency_cm-1": 55, "symmetry": "Eg", "relative_intensity": null, "raman_active": true, "kinetic_energy": "Ba 76%, Bi 22%"}, {"frequency_cm-1": 57, "symmetry": "A2g", "relative_intensity": null, "raman_active": false, "kinetic_energy": "Bi 56%, Ba 44%"}, {"frequency_cm-1": 57, "symmetry": "A2u (∥ c)", "relative_intensity": 24, "raman_active": false, "kinetic_energy": "Bi 55%, Ba 45%"}, {"frequency_cm-1": 58, "symmetry": "B2g", "relative_intensity": null, "raman_active": true, "kinetic_energy": "Ba 55%, Bi 43%"}, {"frequency_cm-1": 63, "symmetry": "Eu (⊥ c)", "relative_intensity": 10, "raman_active": false, "kinetic_energy": "Ba 50%, Bi 49%"}, {"frequency_cm-1": 66, "symmetry": "Eg", "relative_intensity": null, "raman_active": true, "kinetic_energy": "Ba 92%"}, {"frequency_cm-1": 66, "symmetry": "B1g", "relative_intensity": null, "raman_active": true, "kinetic_energy": "Bi 82%, Ba 18%"}, {"frequency_cm-1": 67, "symmetry": "Eu (⊥ c)", "relative_intensity": 36, "raman_active": false, "kinetic_energy": "Ba 74%, Bi 25%"}, {"frequency_cm-1": 70, "symmetry": "A1g", "relative_intensity": null, "raman_active": true, "kinetic_energy": "Bi 65%, Ba 35%"}, {"frequency_cm-1": 71, "symmetry": "A2u (∥ c)", "relative_intensity": 25, "raman_active": false, "kinetic_energy": "Ba 68%, Bi 30%"}, {"frequency_cm-1": 74, "symmetry": "B1u", "relative_intensity": null, "raman_active": false, "kinetic_energy": "Bi 58%, Ba 42%"}, {"frequency_cm-1": 75, "symmetry": "A2g", "relative_intensity": null, "raman_active": false, "kinetic_energy": "Bi 96%"}, {"frequency_cm-1": 81, "symmetry": "Eu (⊥ c)", "relative_intensity": 56, "raman_active": false, "kinetic_energy": "Ba 60%, Bi 39%"}, {"frequency_cm-1": 90, "symmetry": "A1u", "relative_intensity": null, "raman_active": false, "kinetic_energy": "Ba 100%"}, {"frequency_cm-1": 94, "symmetry": "Eu (⊥ c)", "relative_intensity": 10, "raman_active": false, "kinetic_energy": "Ba 75%, Bi 25%"}, {"frequency_cm-1": 95, "symmetry": "Eg", "relative_intensity": null, "raman_active": true, "kinetic_energy": "Ba 62%, Bi 36%"}, {"frequency_cm-1": 95, "symmetry": "A1g", "relative_intensity": null, "raman_active": true, "kinetic_energy": "Ba 70%, Bi 30%"}, {"frequency_cm-1": 97, "symmetry": "B2g", "relative_intensity": null, "raman_active": true, "kinetic_energy": "Ba 82%, Bi 17%"}, {"frequency_cm-1": 98, "symmetry": "A2u (∥ c)", "relative_intensity": 11, "raman_active": false, "kinetic_energy": "Ba 66%, Bi 32%"}, {"frequency_cm-1": 105, "symmetry": "B2g", "relative_intensity": null, "raman_active": true, "kinetic_energy": "Ba 59%, Bi 39%"}, {"frequency_cm-1": 109, "symmetry": "Eu (⊥ c)", "relative_intensity": 2, "raman_active": false, "kinetic_energy": "Ba 90%"}, {"frequency_cm-1": 133, "symmetry": "B1u", "relative_intensity": null, "raman_active": false, "kinetic_energy": "Ba 98%"}, {"frequency_cm-1": 135, "symmetry": "A1g", "relative_intensity": null, "raman_active": true, "kinetic_energy": "Ba 95%"}, {"frequency_cm-1": 208, "symmetry": "Eg", "relative_intensity": null, "raman_active": true, "kinetic_energy": "F 94%", "motion": "stretches Ba–F"}, {"frequency_cm-1": 209, "symmetry": "Eu (⊥ c)", "relative_intensity": 100, "raman_active": false, "kinetic_energy": "F 93%", "motion": "stretches Ba–F"}, {"frequency_cm-1": 234, "symmetry": "A2u (∥ c)", "relative_intensity": 75, "raman_active": false, "kinetic_energy": "F 95%", "motion": "stretches Ba–F"}, {"frequency_cm-1": 236, "symmetry": "B2g", "relative_intensity": null, "raman_active": true, "kinetic_energy": "F 96%", "motion": "stretches Ba–F"}]}, "ground_state": {"method": "r²SCAN+rVV10", "program": "dft", "energy_above_hull_meV_per_atom": 0, "magnetic_order": "none"}, "notes_on_the_results": {"notes": ["The Born charges, as means over directions and each element's atoms, are 2.58 for Ba, −3.51 for Bi and −2.37 for F.", "Spin–orbit coupling more than halves the gap in r²SCAN+rVV10, so these values, which leave it out, may be far off."]}, "run_times": {"this_property": ["r²SCAN+rVV10 finite-difference Γ-point phonons with their ground state (18 atoms, 32 k-points): 2.3 min on 16 vCPUs (Intel Xeon).", "r²SCAN DFPT permittivity and Born charges with their ground state (18 atoms, 32 k-points, 686-point k-mesh for the density and further k-points of its own for the field's response): 5.5 min on 16 vCPUs (AMD EPYC).", "Together these used 2.1 vCPU-hours."]}}